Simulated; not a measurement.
{"material": "Pd₂As on AlN(10-10)", "family": "contacts to nitride semiconductors", "design": {"semiconductor": "AlN", "face": "(10-10)", "contact": "Pd2As"}, "name": "Pd₂As on AlN(10-10)", "semiconductor": "AlN", "semiconductor_face": "(10-10)", "contact": "Pd2As", "contact_structure": "relaxed from COD 9012381", "contact_space_group": "Cmc2_1", "spin": "none, so any magnetic order is left out", "terminating_element": null, "segregated_element": null, "method": "Periodic cells of alternating semiconductor and contact, each with two interfaces and its own orientation of the contact, which takes the strain. The learned potential PET-MAD chose each cell's endings and arrangement. Our DFT code then relaxed all but the semiconductor's middle in r²SCAN (PAW, 480 eV). A barrier joins r²SCAN's Fermi level to the bulk's HSE06 band edges through the electrostatic potential in that middle, with spin–orbit coupling in the valence edge. It and the interface energy are means of the cell's two interfaces. The interface energy is against the bulk semiconductor and the strained contact, whose strain energy is the learned potential's, at the chemical potentials given, which are in the middle of any range that is left free, and against the pure element for any added atoms. That with no reservoir has each cell at the potentials that favour it least, of those that the two crystals allow. A relaxation has settled once its forces are under 0.12 eV/Å and the next step promises under 0.03 eV, or once they are under 0.35 eV/Å and two steps have gained under 0.03 eV.", "check_against_measurements": {"summary": "This method failed its comparison with measurements on such contacts. Against published electron barriers of 13 contacts on GaN and AlN, it was 1.16 eV off (root mean square), though studies of n-type and p-type layers differ by more than that among themselves. Within one study, the difference between two contacts was 1.00 eV off, which is worse than the 0.42 eV of predicting none. AlGaN₂, BN, most compounds and interface energies are unchecked. That comparison came before the search was made to favour stoichiometric faces, and a rerun of most of its cases was still worse than predicting none. The calculated gaps of GaN and AlN are 3.15 and 5.61 eV, against a measured 3.43 (Liu et al., MRS Proceedings) and 6.02 (Physical Review B 82, 075208, 2010). So these values are this method's, and aren't known to be a real contact's.", "properties": {}}, "notes": ["with one cell, the barrier is that of the arrangement found, and another search could give a different one", "arsenic's chemical potential is against its layers as r²SCAN relaxed them, which lie much further apart than in grey arsenic", "every interface is clean and at 0 K; the search lets the outer 3 to 4 Å of each crystal mix, which for a reactive metal can take up most or all of the contact, as that may be only 11 Å thick", "the search is short and can miss the lowest arrangement, and the barriers have no image lowering or band bending", "the k-mesh is shifted to leave out the zone's centre, so states at a band's very edge aren't sampled; a negative barrier means that the Fermi level lies in the band, and its size is rough", "VASP supplied the band edges' small steps from the k-mesh to the true extrema, and the spin–orbit shift", "in choosing the cells, any more or less N than a stoichiometric face has was priced at whichever end of the semiconductor's range of chemical potentials favours it least"], "electron_barrier_eV": 3.21, "hole_barrier_eV": 2.4, "hse06_band_gap_eV": 5.61, "interface_energy_J_per_m2": 2.05, "interface_energy_with_no_reservoir_J_per_m2": 2.05, "values_are": "means over the cells", "cells_without_a_result": 0, "barrier_standard_error_eV": 0.27, "barrier_standard_error_is": "from the 0.27 eV by which such a contact's cells usually scatter", "chemical_potentials_against_the_elements_eV": {"Al": -1.63, "N": -1.63, "Pd": -0.28, "As": -0.57}, "cells": [{"contact_face": "(010)", "contact_strains_percent": [-2.2, -5.5], "area_angstrom2": 61.8, "formula": "Al72As18N72Pd36", "electron_barrier_eV": 3.21, "hole_barrier_eV": 2.4, "interface_energy_J_per_m2": 2.05, "k_mesh": [4, 4, 1], "largest_force_eV_per_angstrom": 0.096, "relaxation_settled": true, "thickest_mixed_layer_angstrom": 0.0, "contact_atoms": 54, "contact_atoms_over_3.6_angstrom_from_the_semiconductors": 36, "structure_from_the_learned_potential": {"lattice_angstrom": [[6.212, 0.0, 0.0], [0.0, 9.947, 0.0], [1.566, -4.119, 38.348]], "species": ["Pd", "Pd", "Pd", "Pd", "Pd", "As", "Pd", "As", "As", "As", "As", "As", "Pd", "Pd", "Pd", "Pd", "Pd", "Pd", "Al", "N", "Al", "N", "N", "N", "Al", "Al", "N", "Al", "Al", "N", "Al", "Al", "N", "N", "Al", "N", "N", "Al", "Al", "N", "N", "Al", "N", "N", "N", "N", "Al", "Al", "Al", "Al", "Al", "N", "Al", "N", "Al", "N", "Al", "N", "Al", "N", "Al", "N", "Al", "N", "Al", "N", "Al", "N", "Al", "N", "Al", "N", "Al", "N", "Al", "N", "Al", "N", "Al", "N", "Al", "N", "Al", "N", "Al", "N", "Al", "N", "Al", "N", "Al", "N", "Al", "N", "Al", "N", "Al", "N", "Al", "N", "Al", "N", "Al", "N", "Al", "N", "Al", "N", "Al", "N", "Al", "N", "Al", "N", "Al", "N", "Al", "N", "Al", "N", "Al", "N", "Al", "N", "Al", "N", "Al", "N", "Al", "N", "Al", "Al", "Al", "Al", "N", "N", "N", "N", "Al", "N", "N", "Al", "Al", "N", "N", "Al", "N", "N", "Al", "Al", "N", "Al", "Al", "N", "Al", "Al", "N", "N", "N", "Al", "N", "Al", "Pd", "Pd", "Pd", "Pd", "Pd", "Pd", "As", "As", "As", "As", "As", "Pd", "As", "Pd", "Pd", "Pd", "Pd", "Pd", "Pd", "Pd", "Pd", "As", "As", "As", "Pd", "Pd", "Pd", "Pd", "Pd", "Pd", "As", "As", "As", "Pd", "Pd", "Pd"], "cartesian_positions_angstrom": [[2.979, 5.194, -16.215], [2.806, 8.302, -16.167], [2.775, 1.934, -16.006], [0.672, 0.134, -16.156], [0.654, 3.746, -15.792], [4.451, 0.147, -16.019], [0.598, 6.676, -15.745], [4.498, 3.486, -15.302], [4.475, 6.833, -15.178], [1.181, 8.591, -14.176], [1.196, 1.689, -14.049], [1.239, 5.188, -13.843], [5.498, 0.211, -13.606], [3.625, 5.148, -13.504], [3.389, 8.135, -13.31], [5.844, 3.335, -13.217], [3.359, 2.173, -13.137], [5.889, 6.995, -13.056], [3.14, 9.997, -11.207], [3.111, 3.057, -11.158], [6.186, 9.88, -11.174], [3.115, 8.146, -11.176], [6.206, 8.022, -11.145], [6.202, 3.176, -11.108], [3.115, 4.917, -11.103], [6.184, 5.017, -11.1], [1.538, 0.602, -10.386], [1.535, 2.494, -10.356], [1.578, 7.485, -10.354], [1.567, 5.592, -10.317], [4.673, 2.499, -10.315], [4.634, 7.484, -10.32], [4.676, 0.613, -10.31], [4.63, 5.598, -10.264], [1.556, 9.955, -8.534], [1.552, 3.079, -8.536], [1.56, 8.062, -8.539], [1.552, 4.978, -8.499], [4.657, 9.952, -8.501], [4.657, 3.083, -8.508], [4.653, 8.063, -8.514], [4.655, 4.977, -8.47], [0.006, 0.598, -7.634], [3.099, 0.603, -7.634], [0.004, 5.577, -7.619], [3.097, 5.575, -7.612], [0.004, 7.479, -7.631], [3.1, 2.5, -7.624], [0.003, 2.498, -7.622], [3.102, 7.477, -7.618], [3.104, 0.014, -5.827], [3.105, 8.064, -5.828], [3.104, 4.984, -5.818], [3.104, 3.086, -5.83], [6.215, 0.012, -5.828], [6.213, 8.061, -5.834], [6.214, 4.987, -5.82], [6.213, 3.088, -5.831], [1.553, 7.475, -4.931], [1.553, 5.576, -4.931], [1.553, 2.501, -4.931], [1.553, 0.602, -4.931], [4.659, 7.475, -4.931], [4.659, 5.576, -4.931], [4.659, 2.501, -4.931], [4.659, 0.602, -4.931], [4.659, 0.014, -3.138], [4.659, 8.062, -3.138], [4.659, 4.988, -3.138], [4.659, 3.089, -3.138], [1.553, 0.014, -3.138], [1.553, 8.062, -3.138], [1.553, 4.988, -3.138], [1.553, 3.089, -3.138], [3.106, 7.475, -2.242], [3.106, 5.576, -2.242], [3.106, 2.501, -2.242], [3.106, 0.602, -2.242], [6.212, 7.475, -2.242], [6.212, 5.576, -2.242], [6.212, 2.501, -2.242], [6.212, 0.602, -2.242], [6.212, 0.014, -0.448], [6.212, 8.062, -0.448], [6.212, 4.988, -0.448], [6.212, 3.089, -0.448], [3.106, 0.014, -0.448], [3.106, 8.062, -0.448], [3.106, 4.988, -0.448], [3.106, 3.089, -0.448], [4.659, 7.475, 0.448], [4.659, 5.576, 0.448], [4.659, 2.501, 0.448], [4.659, 0.602, 0.448], [1.553, 7.475, 0.448], [1.553, 5.576, 0.448], [1.553, 2.501, 0.448], [1.553, 0.602, 0.448], [1.553, 0.014, 2.242], [1.553, 8.062, 2.242], [1.553, 4.988, 2.242], [1.553, 3.089, 2.242], [4.659, 0.014, 2.242], [4.659, 8.062, 2.242], [4.659, 4.988, 2.242], [4.659, 3.089, 2.242], [6.212, 7.475, 3.138], [6.212, 5.576, 3.138], [6.212, 2.501, 3.138], [6.212, 0.602, 3.138], [3.106, 7.475, 3.138], [3.106, 5.576, 3.138], [3.106, 2.501, 3.138], [3.106, 0.602, 3.138], [3.106, 0.014, 4.931], [3.106, 8.062, 4.931], [3.106, 4.988, 4.931], [3.106, 3.089, 4.931], [6.212, 0.014, 4.931], [6.212, 8.062, 4.931], [6.212, 4.988, 4.931], [6.212, 3.089, 4.931], [1.551, 7.472, 5.818], [1.551, 5.574, 5.83], [1.551, 2.502, 5.828], [1.552, 0.604, 5.828], [4.661, 7.474, 5.82], [4.66, 5.576, 5.831], [4.662, 2.5, 5.828], [4.66, 0.602, 5.834], [1.551, 9.966, 7.618], [4.664, 4.986, 7.623], [1.55, 4.988, 7.623], [4.665, 9.967, 7.63], [1.546, 8.063, 7.611], [4.665, 8.064, 7.617], [1.549, 3.09, 7.635], [4.668, 3.087, 7.634], [3.104, 7.466, 8.469], [3.102, 0.606, 8.512], [3.105, 5.573, 8.508], [3.107, 2.495, 8.502], [6.212, 7.467, 8.498], [0.008, 0.605, 8.536], [6.213, 5.569, 8.534], [0.005, 2.498, 8.536], [3.082, 8.089, 10.261], [3.128, 3.105, 10.313], [3.086, 9.975, 10.318], [3.123, 4.99, 10.317], [0.017, 8.084, 10.315], [0.028, 9.976, 10.351], [6.198, 4.985, 10.356], [6.201, 3.094, 10.388], [4.634, 7.51, 11.1], [1.564, 7.408, 11.096], [4.653, 5.668, 11.103], [4.657, 0.567, 11.144], [1.566, 0.691, 11.167], [4.637, 2.428, 11.182], [1.561, 5.548, 11.164], [1.591, 2.539, 11.203], [4.369, 9.5, 13.064], [1.827, 4.688, 13.163], [4.316, 5.82, 13.209], [1.848, 0.702, 13.299], [2.12, 7.658, 13.479], [3.965, 2.73, 13.613], [5.936, 7.67, 13.819], [5.888, 4.208, 14.105], [5.846, 1.169, 14.178], [2.933, 9.375, 15.166], [2.974, 5.997, 15.306], [5.272, 9.111, 15.732], [2.911, 2.685, 16.037], [5.334, 6.194, 15.778], [1.274, 4.484, 16.116], [5.342, 2.743, 16.17], [1.225, 0.894, 16.123], [1.45, 7.707, 16.161], [3.754, 0.729, 17.464], [3.718, 4.675, 17.606], [3.663, 7.557, 17.745], [6.042, 1.042, 18.22], [6.048, 4.29, 18.225], [5.999, 7.728, 17.932], [1.619, 9.299, 18.604], [1.862, 2.642, 18.436], [1.467, 6.084, 18.687], [4.604, 2.654, 19.649], [4.955, 6.072, 19.918], [4.76, 9.268, 19.772], [2.927, 0.946, 20.311], [2.939, 4.416, 20.096], [2.931, 7.638, 20.197], [0.591, 1.141, 20.621], [0.625, 4.05, 20.718], [0.637, 7.944, 20.95]]}, "structure_relaxed_in_r2scan": {"lattice_angstrom": [[6.212, 0.0, 0.0], [0.0, 9.947, 0.0], [1.567, -4.161, 38.361]], "species": ["Pd", "Pd", "Pd", "Pd", "Pd", "As", "Pd", "As", "As", "As", "As", "As", "Pd", "Pd", "Pd", "Pd", "Pd", "Pd", "Al", "N", "Al", "N", "N", "N", "Al", "Al", "N", "Al", "Al", "N", "Al", "Al", "N", "N", "Al", "N", "N", "Al", "Al", "N", "N", "Al", "N", "N", "N", "N", "Al", "Al", "Al", "Al", "Al", "N", "Al", "N", "Al", "N", "Al", "N", "Al", "N", "Al", "N", "Al", "N", "Al", "N", "Al", "N", "Al", "N", "Al", "N", "Al", "N", "Al", "N", "Al", "N", "Al", "N", "Al", "N", "Al", "N", "Al", "N", "Al", "N", "Al", "N", "Al", "N", "Al", "N", "Al", "N", "Al", "N", "Al", "N", "Al", "N", "Al", "N", "Al", "N", "Al", "N", "Al", "N", "Al", "N", "Al", "N", "Al", "N", "Al", "N", "Al", "N", "Al", "N", "Al", "N", "Al", "N", "Al", "N", "Al", "N", "Al", "Al", "Al", "Al", "N", "N", "N", "N", "Al", "N", "N", "Al", "Al", "N", "N", "Al", "N", "N", "Al", "Al", "N", "Al", "Al", "N", "Al", "Al", "N", "N", "N", "Al", "N", "Al", "Pd", "Pd", "Pd", "Pd", "Pd", "Pd", "As", "As", "As", "As", "As", "Pd", "As", "Pd", "Pd", "Pd", "Pd", "Pd", "Pd", "Pd", "Pd", "As", "As", "As", "Pd", "Pd", "Pd", "Pd", "Pd", "Pd", "As", "As", "As", "Pd", "Pd", "Pd"], "cartesian_positions_angstrom": [[2.969, 5.28, -16.261], [2.818, 8.367, -16.122], [2.799, 1.977, -16.004], [0.669, 0.199, -16.116], [0.641, 3.79, -15.843], [4.469, 0.2, -16.044], [0.57, 6.757, -15.774], [4.488, 3.568, -15.344], [4.463, 6.876, -15.169], [1.185, 8.662, -14.141], [1.18, 1.748, -14.055], [1.246, 5.241, -13.849], [5.468, 0.261, -13.602], [3.607, 5.196, -13.543], [3.364, 8.184, -13.267], [5.794, 3.398, -13.24], [3.318, 2.255, -13.136], [5.864, 7.042, -13.077], [3.136, 10.01, -11.19], [3.118, 3.035, -11.133], [6.184, 9.866, -11.188], [3.129, 8.161, -11.153], [6.21, 8.013, -11.126], [6.2, 3.184, -11.111], [3.129, 4.902, -11.157], [6.19, 5.02, -11.108], [1.527, 0.598, -10.38], [1.527, 2.493, -10.358], [1.585, 7.471, -10.358], [1.584, 5.58, -10.329], [4.685, 2.496, -10.309], [4.642, 7.472, -10.311], [4.684, 0.61, -10.299], [4.63, 5.588, -10.26], [1.553, 9.948, -8.541], [1.553, 3.075, -8.534], [1.564, 8.055, -8.538], [1.559, 4.972, -8.516], [4.661, 9.945, -8.502], [4.66, 3.079, -8.501], [4.656, 8.058, -8.506], [4.656, 4.971, -8.48], [0.009, 0.594, -7.631], [3.1, 0.596, -7.637], [0.009, 5.571, -7.624], [3.1, 5.57, -7.612], [0.008, 7.471, -7.633], [3.102, 2.494, -7.627], [0.005, 2.495, -7.622], [3.104, 7.471, -7.619], [3.103, 0.013, -5.831], [3.105, 8.063, -5.828], [3.103, 4.982, -5.821], [3.104, 3.084, -5.831], [6.215, 0.01, -5.83], [6.214, 8.059, -5.835], [6.215, 4.986, -5.825], [6.214, 3.087, -5.829], [1.553, 7.475, -4.931], [1.553, 5.576, -4.931], [1.553, 2.501, -4.931], [1.553, 0.602, -4.931], [4.659, 7.475, -4.931], [4.659, 5.576, -4.931], [4.659, 2.501, -4.931], [4.659, 0.602, -4.931], [4.659, 0.014, -3.138], [4.659, 8.062, -3.138], [4.659, 4.988, -3.138], [4.659, 3.089, -3.138], [1.553, 0.014, -3.138], [1.553, 8.062, -3.138], [1.553, 4.988, -3.138], [1.553, 3.089, -3.138], [3.106, 7.475, -2.242], [3.106, 5.576, -2.242], [3.106, 2.501, -2.242], [3.106, 0.602, -2.242], [6.212, 7.475, -2.242], [6.212, 5.576, -2.242], [6.212, 2.501, -2.242], [6.212, 0.602, -2.242], [6.212, 0.014, -0.448], [6.212, 8.062, -0.448], [6.212, 4.988, -0.448], [6.212, 3.089, -0.448], [3.106, 0.014, -0.448], [3.106, 8.062, -0.448], [3.106, 4.988, -0.448], [3.106, 3.089, -0.448], [4.659, 7.475, 0.448], [4.659, 5.576, 0.448], [4.659, 2.501, 0.448], [4.659, 0.602, 0.448], [1.553, 7.475, 0.448], [1.553, 5.576, 0.448], [1.553, 2.501, 0.448], [1.553, 0.602, 0.448], [1.553, 0.014, 2.242], [1.553, 8.062, 2.242], [1.553, 4.988, 2.242], [1.553, 3.089, 2.242], [4.659, 0.014, 2.242], [4.659, 8.062, 2.242], [4.659, 4.988, 2.242], [4.659, 3.089, 2.242], [6.212, 7.475, 3.138], [6.212, 5.576, 3.138], [6.212, 2.501, 3.138], [6.212, 0.602, 3.138], [3.106, 7.475, 3.138], [3.106, 5.576, 3.138], [3.106, 2.501, 3.138], [3.106, 0.602, 3.138], [3.106, 0.014, 4.931], [3.106, 8.062, 4.931], [3.106, 4.988, 4.931], [3.106, 3.089, 4.931], [6.212, 0.014, 4.931], [6.212, 8.062, 4.931], [6.212, 4.988, 4.931], [6.212, 3.089, 4.931], [1.55, 7.469, 5.82], [1.551, 5.571, 5.83], [1.55, 2.499, 5.831], [1.552, 0.603, 5.829], [4.662, 7.472, 5.824], [4.661, 5.574, 5.829], [4.662, 2.497, 5.83], [4.661, 0.599, 5.835], [1.552, 9.958, 7.62], [4.665, 4.981, 7.62], [1.55, 4.979, 7.624], [4.667, 9.958, 7.633], [1.547, 8.057, 7.611], [4.668, 8.057, 7.623], [1.547, 3.082, 7.637], [4.669, 3.081, 7.632], [3.103, 7.457, 8.478], [3.104, 0.597, 8.507], [3.107, 5.565, 8.498], [3.109, 2.484, 8.502], [6.219, 7.459, 8.514], [0.01, 0.594, 8.54], [6.214, 5.56, 8.531], [0.001, 2.486, 8.542], [3.078, 8.075, 10.256], [3.132, 3.094, 10.3], [3.092, 9.958, 10.313], [3.131, 4.98, 10.304], [0.032, 8.068, 10.328], [0.031, 9.958, 10.361], [6.191, 4.977, 10.352], [6.189, 3.083, 10.384], [4.636, 7.509, 11.1], [1.577, 7.391, 11.154], [4.65, 5.672, 11.09], [4.658, 0.55, 11.137], [1.577, 0.694, 11.155], [4.631, 2.404, 11.194], [1.567, 5.522, 11.134], [1.586, 2.54, 11.189], [4.321, 9.524, 13.1], [1.786, 4.77, 13.149], [4.275, 5.884, 13.207], [1.805, 0.717, 13.27], [2.074, 7.694, 13.532], [3.92, 2.77, 13.603], [5.922, 7.716, 13.848], [5.861, 4.246, 14.061], [5.838, 1.216, 14.16], [2.915, 9.371, 15.197], [2.954, 6.055, 15.297], [5.245, 9.18, 15.805], [2.926, 2.718, 16.063], [5.304, 6.207, 15.805], [1.284, 4.503, 16.044], [5.333, 2.774, 16.123], [1.247, 0.943, 16.099], [1.427, 7.716, 16.237], [3.754, 0.842, 17.538], [3.709, 4.65, 17.622], [3.697, 7.577, 17.73], [6.061, 1.049, 18.206], [6.053, 4.327, 18.167], [6.013, 7.76, 18.063], [1.655, 9.348, 18.604], [1.788, 2.692, 18.437], [1.503, 6.066, 18.663], [4.64, 2.714, 19.661], [4.894, 6.065, 19.92], [4.763, 9.298, 19.806], [2.932, 0.991, 20.254], [2.947, 4.429, 20.153], [2.949, 7.668, 20.208], [0.611, 1.182, 20.636], [0.623, 4.123, 20.713], [0.637, 7.891, 20.875]]}}], "run_times": ["structure search with the learned potential PET-MAD (198 atoms): 1,056 s on 16 vCPUs (AMD EPYC).", "r²SCAN relaxation in our DFT code (198 atoms): 333 s on 16 vCPUs (AMD EPYC).", "r²SCAN single point in our DFT code (198 atoms): 1,068 s on 16 vCPUs (AMD EPYC)."]}